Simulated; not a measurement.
{"compound": "Mo(C5Me5)(NtBu)Cl2", "formula": "C14H24Cl2MoN", "g_per_mol": 373.2, "ligands_with_charges_guessed_from_their_bond_lengths": {"C5Me5": "Cc1c(C)c(C)[c-](C)c1C, bound by 5 C", "NtBu": "CC(C)(C)[N-2], bound by 1 N", "Cl": "[Cl-], bound by 1 Cl"}, "crystal": "The start is a measured structure (at 223 K, Katrin Köhler et al., 1996, doi:10.1021/ic950919x; COD 4324052). As it's used here, it's in P2_12_12_1 and is made of molecules, with 4 C14H24Cl2MoN in a primitive cell.", "method": "Plane-wave PAW DFT in VASP 6.6.1, at 520 eV, without spin–orbit coupling. rev-vdW-DF2 relaxed the crystal, with its cell and in its starting symmetry unless a mode at Γ proved clearly unstable, and the free molecule. r²SCAN-D4, r²SCAN+rVV10 and, in all but the dearest crystals, PBE0-D4 are single points on those structures. The compound is taken to stay this crystal and to evaporate whole: melting, other crystal forms, the loss of a ligand and decomposition weren't calculated, so a value doesn't show that it can be sublimed. Each molecule is in a cube that keeps it over 9 Å from its images, with a dipole correction. The crystal's k-mesh is 2×2×1 for its energies, in a primitive cell of 8.6×11.8×17.0 Å, and repeats over at least 10.5 Å for its relaxation. PBE0's exact exchange is cut off at 7 Å in both phases. No larger or smaller molecule was tried in the vapour. Its vibrations weren't calculated, so it has no vapour pressure, and the crystal's stability is untested.", "known_errors": ["In a check against measurements, rev-vdW-DF2 met our marks for enthalpies and temperatures, but missed our mark for changes between like compounds. They're mostly halides, carbonyls, cyclopentadienyls and β-diketonates, with no amide or alkoxide. Some vibrations, single points and gases' shapes were redone after its first scores.", "On 69 measured crystals the enthalpy's mean error was 13% in rev-vdW-DF2, 13% in r²SCAN-D4, 19% in r²SCAN+rVV10 and 11% in PBE0-D4, with biases of +8%, +3%, +17% and +3%. Part of that is the measurements', as two of one compound differ by 13% on average, in the 39 that have several. In rev-vdW-DF2 the change between 92 like pairs was off by 14 kJ/mol (81% of its mean size), with the right sign in 40 of the 53 changes of 10 kJ/mol or more.", "On 29, the kelvins at which a measured pressure is reached were off by 8%, 12%, 8% and 12%, in that order of methods, and the pressures by a mean 1.0, 1.6, 1.0 and 1.7 powers of ten. For the 16 metal-organics, hypothetical packings included, log10 of the calculated pressure over the measured one averaged +1.2, +1.9, +0.1 and +2.4, and 9 M(acac)3's entropies of sublimation were 12 to 20% too high, which r²SCAN+rVV10's high enthalpies offset.", "Hypothetical packings were off by 24% in 25 enthalpies and 15% in 6 temperatures, in rev-vdW-DF2. The worst temperature, ZrBr4's, was off by -44%.", "A second DFT program, our DFT code, repeated 44 early crystals' static energies on the same structures. It differed by a mean 1.5% in r²SCAN+rVV10, but was always lower in rev-vdW-DF2: by 4 to 7% for compounds with carbon, and by up to 18% for halides.", "In small crystals, 680 eV (six tested) or finer grids (five) moved the static energies by 0.6% at most. Another 3 Å on the least vacuum and the mesh's least repeat (eleven) moved them by up to 0.3%, or 2% in SbI3. A larger cell for the vibrations moved six crystals' entropies by up to 1.6%, and their lowest optical modes by up to 7%, but in 39 whose first cell had forces of over 0.04 eV/Å it moved the entropy by up to 6%, and in 17 of those a low mode by 10 to 58%. ", "For a random 30 early molecules of over 35 atoms, a longer search of the gas's shapes, from another seed, gained at most 0.6 kJ/mol (0.3% of the static energy). "], "spin": {"net_unpaired_electrons": "1", "about": "The lowest that was found in r²SCAN, for the molecule in its starting shape. It's held in both phases, with the crystal's molecules parallel.", "others_in_kJ_per_mol_above_it": {"3": 320}}, "sublimation": [{"change": "Mo(C5Me5)(NtBu)Cl2, crystal → Mo(C5Me5)(NtBu)Cl2, gas", "static_energy_kJ_per_mol": {"rev-vdW-DF2": 114.6, "r²SCAN-D4": 102.9, "r²SCAN+rVV10": 117.8, "PBE0-D4": 102.1, "range": "15.7 kJ/mol, 14% of their mean size"}, "enthalpy_at_298_K_kJ_per_mol_guessed_as_2RT_less": {"rev-vdW-DF2": 109.6, "r²SCAN-D4": 98.0, "r²SCAN+rVV10": 112.9, "PBE0-D4": 97.2, "range": "15.7 kJ/mol, 15% of their mean size"}}], "parts_of_the_first_static_energy_kJ_per_mol": {"parting_the_rigid_molecules_in_rev-vdW-DF2": 120.8, "their_relaxing_in_the_gas_in_rev-vdW-DF2": -6.2, "the_D4_term_of_r²SCAN-D4": 61.9, "the_D4_term_of_PBE0-D4": 98.3}, "in_rev-vdW-DF2": {"mean_bonds_Å": {"measured": {"Mo–Cl": 2.368, "Mo–N": 1.719, "Mo–C": 2.38}, "relaxed_crystal": {"Mo–Cl": 2.371, "Mo–N": 1.73, "Mo–C": 2.392}, "gas": {"Mo–Cl": 2.353, "Mo–N": 1.73, "Mo–C": 2.403}}, "crystal": {"density_g_per_cm3": 1.448, "short_contacts_between_molecules_Å": {"Cl···H": 2.78, "C···H": 2.76, "H···H": 2.25}, "space_group": "P2_12_12_1", "hall_symbol": "P 2ac 2ab", "cell_Å_and_degrees": [8.557, 11.801, 16.954, 90.0, 90.0, 90.0], "fractional_sites": "Mo 0.1865 0.5112 0.8745; Cl 0.3303 0.5408 0.9921; Cl 0.3452 0.3556 0.8365; N 0.0163 0.4456 0.9051; C 0.9325 0.2761 0.9689; C 0.7848 0.3537 0.8520; C 0.7782 0.4578 0.9826; C 0.4862 0.7169 0.8500; C 0.1555 0.7913 0.9187; C 0.4307 0.5559 0.7046; C 0.8901 0.6753 0.8113; C 0.0607 0.5150 0.6865; C 0.8767 0.3844 0.9269; C 0.3306 0.6772 0.8210; C 0.1805 0.7078 0.8537; C 0.3056 0.6031 0.7566; C 0.0621 0.6539 0.8065; C 0.1395 0.5844 0.7487; H 0.0109 0.2276 0.9299; H 0.8323 0.2224 0.9851; H 0.9969 0.2976 0.0231; H 0.7411 0.4303 0.8222; H 0.6828 0.3015 0.8676; H 0.8592 0.3061 0.8106; H 0.7411 0.5365 0.9533; H 0.8464 0.4799 0.0356; H 0.6723 0.4115 0.0007; H 0.5416 0.7730 0.8059; H 0.5660 0.6451 0.8601; H 0.4760 0.7639 0.9058; H 0.1794 0.8782 0.8979; H 0.2343 0.7743 0.9687; H 0.0349 0.7901 0.9410; H 0.4957 0.6262 0.6766; H 0.3819 0.5023 0.6576; H 0.5156 0.5047 0.7382; H 0.8569 0.7448 0.7710; H 0.8538 0.6994 0.8713; H 0.8221 0.6005 0.7935; H 0.0467 0.5637 0.6314; H 0.1289 0.4389 0.6717; H 0.9439 0.4875 0.7059"}, "gas": {"Mo(C5Me5)(NtBu)Cl2": {"search": "The learned potential OrbMol-v2 relaxed 32 shaken starts, with any groups turned, and no other isomer tried. DFT relaxed the shape that it has in the crystal's start, and the potential's lowest. They ended within 0.3 kJ/mol. One ring was then turned halfway to its next atom and it was relaxed again, which gained under 0.3 kJ/mol, if anything.", "ligand_atoms_at_bonding_distance": "Mo has 5 C and 2 Cl and 1 N", "dipole_D_in_r²SCAN": 6.07, "structure_Å": "Mo -0.098 -0.248 0.149; Cl 0.935 -1.632 1.748; Cl -1.805 -1.798 -0.322; N -0.902 0.937 1.119; C -2.345 0.999 3.025; C -2.611 2.662 1.139; C -0.591 2.784 2.665; C 2.893 -1.911 -0.995; C 3.057 0.996 0.181; C 0.319 -2.067 -2.939; C 0.691 2.740 -1.134; C -1.077 0.746 -2.942; C -1.607 1.855 1.979; C 1.898 -0.835 -1.274; C 1.955 0.492 -0.699; C 0.773 -0.903 -2.123; C 0.881 1.261 -1.268; C 0.104 0.380 -2.097; H -3.048 0.314 2.530; H -2.905 1.651 3.714; H -1.627 0.399 3.603; H -2.089 3.280 0.394; H -3.198 3.326 1.791; H -3.300 1.984 0.614; H -0.065 3.403 1.923; H 0.151 2.193 3.221; H -1.109 3.453 3.369; H 3.858 -1.673 -1.474; H 2.557 -2.886 -1.374; H 3.070 -2.015 0.086; H 3.960 1.222 -0.415; H 3.333 0.247 0.937; H 2.767 1.916 0.708; H 0.499 -1.877 -4.011; H -0.758 -2.247 -2.805; H 0.848 -2.989 -2.664; H 1.256 3.264 -1.924; H 1.052 3.112 -0.165; H -0.365 3.026 -1.235; H -0.767 0.936 -3.985; H -1.820 -0.065 -2.955; H -1.575 1.653 -2.572"}}}, "run_times": ["r²SCAN single point on a molecule, to choose its spin, in VASP, 2 runs (42 atoms): 90 to 174 s each on 16 vCPUs (AMD EPYC).", "rev-vdW-DF2 relaxation of a crystal and its cell in VASP (168 atoms): 3,533 s on 16 vCPUs (AMD EPYC).", "single points on a crystal, up to r²SCAN+rVV10, in VASP (168 atoms): 998 s on 16 vCPUs (Intel Xeon).", "single points on a crystal, up to PBE0, in VASP (168 atoms): 10,511 s on 16 vCPUs (AMD EPYC).", "rev-vdW-DF2 single point on a molecule in its crystal's shape, in VASP (42 atoms): 214 s on 16 vCPUs (AMD EPYC).", "a search of a molecule's shapes, with the learned potential OrbMol-v2 (42 atoms): 184 s on 8 vCPUs (AMD EPYC).", "rev-vdW-DF2 relaxation of a molecule in VASP, 3 runs (42 atoms): 1,244 to 2,458 s each on 16 vCPUs (AMD EPYC, Intel Xeon).", "single points on a molecule, up to r²SCAN+rVV10, in VASP (42 atoms): 891 s on 16 vCPUs (AMD EPYC).", "single points on a molecule, up to PBE0, in VASP (42 atoms): 630 s on 16 vCPUs (AMD EPYC)."]}